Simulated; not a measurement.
{"formula": "Sc5Rh4Zn", "space_group": "P4/mmm", "property": "orbital make-up of the electronic states", "method": {"name": "r²SCAN, with Löwdin's projections of the states", "program": "our DFT code", "known_error": "In our tests on 61 crystals, our DFT code and VASP agreed within 0.05 eV on a centre and 1 point on a share nine times in ten, but another choice of orbitals often changes a share by 10 to 60% of itself, and typically moves a centre by 0.1 eV, or by 0.3 for an early metal's d and 0.7 for a metal's p."}, "notes": ["Our DFT code projects the states on free atoms' orbitals, made orthogonal by Löwdin's method, and our own script averages over energy, so counts and shares are approximate.", "A shell's centre is the mean energy of the middle 80% of its filled states, over all its element's atoms, and its marks are the means around their 10% and 90% points. Its count includes its share of the bonds, so a formally empty shell has one too.", "In our tests against measurement (in arXiv:1505.05245 and arXiv:2007.11150), r²SCAN put the d states of Zn and Cd 1.6 to 3.2 eV too high.", "Energies are from the Fermi level, and states are counted down to −12 eV, or −17 for Sc 3d and Zn 3d. A shell may have gaps between its marks, so its centre is a mean and needn't be a level. Weight in a distant band can pull a mark far out, and the centre too.", "Densities of states are of both spins, and are converged to about 5%, except beside narrow peaks and in dips. Those at the Fermi level are averaged over about 0.1 eV, so beside a steep edge they take in its tail.", "The rest of the states lies in shells that aren't named, such as most elements' outer s, or in no orbital, as between the atoms. Most metals' empty p shells aren't projected on, so their neighbours' counts and shares take in part of that weight.", "The d shell of Sc is wide enough to take in part of the neighbours' states, so its weight in the filled states and at the Fermi level can be too high."], "structure": {"cell": {"a": 3.209, "c": 16.435}, "sites": [["Sc", "1a", 0, 0, 0], ["Sc", "2g", 0, 0, 0.1963], ["Sc", "2g", 0, 0, 0.3928], ["Rh", "2h", 0.5, 0.5, 0.0982], ["Rh", "2h", 0.5, 0.5, 0.2958], ["Zn", "1d", 0.5, 0.5, 0.5]], "relaxed_in": "r²SCAN", "starting_structure": "a calculated one from the Open Quantum Materials Database"}, "values": {"filled_shells": {"Sc 3d": {"electrons_per_atom": 1.8, "centre_eV": -2.45, "lower_mark_eV": -4.2, "upper_mark_eV": -0.5}, "Rh 4d": {"electrons_per_atom": 8.4, "centre_eV": -2.91, "lower_mark_eV": -4.0, "upper_mark_eV": -1.8}, "Zn 3d": {"electrons_per_atom": 9.9, "centre_eV": -7.32, "lower_mark_eV": -7.5, "upper_mark_eV": -7.2}}, "states_at_the_fermi_level_per_eV_per_atom": 0.34, "mean_states_per_eV_per_atom_in_ranges_from_the_fermi_level": {"−1.5 to 0 eV": 0.45, "−0.3 to 0 eV": 0.31, "0 to 0.3 eV": 0.38, "0 to 1.5 eV": 0.77}, "shares_at_the_fermi_level_percent": {"Sc 3d": 47, "Rh 4d": 25, "the rest": 27}, "states_at_the_fermi_level_per_eV_per_atom_of_its_element": {"Sc 3d": 0.32, "Rh 4d": 0.21, "Zn 3d": 0.011}}, "ground_state": {"method": "r²SCAN", "program": "our DFT code", "energy_above_hull_meV_per_atom": 1, "magnetic_order": "none"}, "notes_on_the_results": {"notes": ["Within 1.5 eV of the Fermi level the density of states, per eV and atom and averaged over about 0.1 eV, is highest (1.33) at the upper end of that range. Within 1.5 eV of the Fermi level it is lowest (0.30) at −0.15 eV."]}, "run_times": {"this_property": ["Our DFT code, r²SCAN single point with density of states (10 atoms, 363 k-points, 1,600-point k-mesh for the density of states): 17 s on 16 vCPUs (AMD EPYC)."]}}